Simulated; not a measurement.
{"formula": "YTa7O19", "space_group": "P-6c2", "property": "orbital make-up of the electronic states", "method": {"name": "r²SCAN, with Löwdin's projections of the states", "program": "our DFT code", "known_error": "In our tests on 61 crystals, our DFT code and VASP agreed within 0.05 eV on a centre and 1 point on a share nine times in ten, but another choice of orbitals often changes a share by 10 to 60% of itself, and typically moves a centre by 0.1 eV, or by 0.3 for an early metal's d and 0.7 for a metal's p."}, "notes": ["Our DFT code projects the states on free atoms' orbitals, made orthogonal by Löwdin's method, and our own script averages over energy, so counts and shares are approximate.", "A shell's centre is the mean energy of the middle 80% of its filled states, over all its element's atoms, and its marks are the means around their 10% and 90% points. Its count includes its share of the bonds, so a formally empty shell has one too.", "What a shell has below the lowest energy that is counted, as in the 2s bands of N, O and F, is left out, so its count can be short.", "Energies are from the valence-band top, and states are counted down to −12 eV. A shell may have gaps between its marks, so its centre is a mean and needn't be a level. Weight in a distant band can pull a mark far out, and the centre too.", "The shares of the highest filled and the lowest empty state are means over any states that are degenerate with them. Those within 0.3 eV can differ, since a flatter band nearby can outweigh that state.", "The rest of the states lies in shells that aren't named, such as most elements' outer s, or in no orbital, as between the atoms. Most metals' empty p shells aren't projected on, so their neighbours' counts and shares take in part of that weight.", "The d shell of Y is wide enough to take in part of the neighbours' states, so its weight in the filled states can be too high.", "These states are calculated without spin–orbit coupling, which would split Ta 5d.", "The remaining notes are on the crystal's structure and ground state.", "In a wide-gap oxide of Ti, V, Nb, Ta, Mo or W, the gap in r²SCAN is typically 0 to 15% below the measured edge of absorption, by our tests.", "With spin–orbit coupling a gap in r²SCAN is usually too narrow, so it needn't be nearer the real one than the gap without."], "caution": "The crystal's structure or ground state is in some doubt; see the notes after the results.", "values": {"filled_shells": {"Y 4d": {"electrons_per_atom": 1.0, "centre_eV": -2.71, "lower_mark_eV": -5.0, "upper_mark_eV": -0.9}, "Ta 5d": {"electrons_per_atom": 2.3, "centre_eV": -3.77, "lower_mark_eV": -5.5, "upper_mark_eV": -1.5}, "O 2p": {"electrons_per_atom": 4.9, "centre_eV": -2.38, "lower_mark_eV": -5.0, "upper_mark_eV": -0.4}}, "shares_within_0.3_eV_of_the_valence_band_top_percent": {"O 2p": 97, "Ta 5d": 2, "the rest": 2}, "shares_within_0.3_eV_of_the_conduction_band_bottom_percent": {"Ta 5d": 88, "O 2p": 8, "Y 4d": 1, "the rest": 2}, "shares_of_the_highest_filled_state_percent": {"O 2p": 98, "the rest": 1}, "shares_of_the_lowest_empty_state_percent": {"Ta 5d": 91, "O 2p": 7, "Y 4d": 1, "the rest": 1}}, "structure": {"cell": {"a": 6.211, "c": 19.904}, "sites": [["Y", "2a", 0, 0, 0], ["Ta", "2c", "1/3", "2/3", 0], ["Ta", "12l", 0.0268, 0.3334, 0.1557], ["O", "4g", 0, 0, 0.1312], ["O", "4h", "1/3", "2/3", 0.1663], ["O", "6k", 0.0447, 0.2899, 0.25], ["O", "12l", 0.0965, 0.378, 0.0559], ["O", "12l", 0.4205, 0.087, 0.6533]], "relaxed_in": "r²SCAN", "starting_structure": "a calculated one from the Materials Project"}, "ground_state": {"method": "r²SCAN", "program": "our DFT code", "energy_above_hull_meV_per_atom": 0, "magnetic_order": "none"}, "notes_on_the_results": {"notes": ["The remaining notes are on the crystal's structure and ground state.", "The ground state's band edges weren't searched for again with spin–orbit coupling, so its gap with that may be too wide."]}, "run_times": {"this_property": ["Our DFT code, r²SCAN single point with density of states (54 atoms, 75 k-points, 363-point k-mesh for the density of states): 2.4 min on 16 vCPUs (AMD EPYC)."]}}